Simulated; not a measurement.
{"formula": "NaNb6O15F", "space_group": "Amm2", "property": "surface energy and band edges", "of": {"face": "(0 0 1)", "terminations": ["half a plane of Na, with 2 O at 0.76 Å beneath it as cut", "half a plane of Na, with O at 0.61 Å beneath it as cut"]}, "method": {"name": "r²SCAN on a slab", "program": "dft"}, "notes": ["The cut leaves half of one plane on each side, and a face that ends in a whole plane can have very different values.", "The cut breaks 11.2 Na–O (2.52 to 2.73 Å) and 7.5 Nb–O (2.01 to 2.13 Å) bonds per nm², for the two new faces together.", "The slab's two sides differ, so its energy and stress are their means, and any pair of numbers is in the order of the terminations.", "The slab is bare and stoichiometric. A learned potential (PET-OMat) chose its cut.", "The remaining notes are on the crystal's structure and ground state.", "The gap in r²SCAN is typically 20 to 30% too narrow, by our tests."], "caution": "Some of these results are doubtful; see the notes after them.", "values": {"mean_surface_energy_J_per_m2": null, "ionisation_energy_eV": null, "electron_affinity_eV": null}, "structure": {"cell": {"a": 3.891, "b": 10.347, "c": 14.726}, "sites": [["Na", "2a", 0, 0, 0], ["Nb", "2b", 0.5, 0, 0.1862], ["Nb", "2b", 0.5, 0, 0.4052], ["Nb", "4e", 0.5, 0.1794, 0.8471], ["Nb", "4e", 0.5, 0.1836, 0.593], ["O", "2a", 0, 0, 0.1822], ["O", "2b", 0.5, 0, 0.5417], ["O", "2b", 0.5, 0, 0.8917], ["O", "4d", 0, 0.1759, 0.5888], ["O", "4d", 0, 0.1767, 0.8647], ["O", "4e", 0.5, 0.1187, 0.2954], ["O", "4e", 0.5, 0.1325, 0.0906], ["O", "4e", 0.5, 0.1497, 0.7214], ["O", "4e", 0.5, 0.187, 0.4485], ["F", "2a", 0, 0, 0.4048]], "relaxed_in": "r²SCAN", "starting_structure": "a calculated one from the Materials Project", "slab": {"atoms": 138, "thickness_A": 22.1, "surface_cell": {"a": 7.78, "b": 10.35, "gamma": 90.0}}}, "ground_state": {"method": "r²SCAN", "program": "dft", "energy_above_hull_meV_per_atom": 54, "magnetic_order": "none"}, "notes_on_the_results": {"notes": ["As cut, the slab has an electric field inside, from a polar cut or from charge that passes between its sides, and it wasn't relaxed. Another termination of this face needn't have one. Such a field tilts a slab's levels, and makes its energy depend on its thickness. So its figures are unreliable, and none is given as a value."], "on_the_method": {"known_error": "None applies, since it gives no value."}}, "run_times": {"this_property": ["The learned potential PET-OMat, first guess at the structure, which DFT may not use (23 atoms): 8 s on 4 vCPUs (AMD EPYC).", "The learned potential PET-OMat, screening and relaxations of candidate slabs, 5 runs (at most 128 atoms): from 2.0 min (1 face) to 12 min (12 faces) on 16 vCPUs, summing to 24 min.", "r²SCAN single point, 33 runs: from 14 s (46 atoms, 30 k-points) to 14 min (138 atoms, 42 k-points, cell with vacuum) on 16 vCPUs, summing to 2.0 h.", "r²SCAN single point, 8 runs: from 34 s (23 atoms, 48 k-points) to 66 s (46 atoms, 3×3×3 k-mesh) on 4 vCPUs (Intel Xeon), summing to 6.0 min.", "r²SCAN relaxation in a fixed cell, 4 runs (cell with vacuum): from 61 s (46 atoms, 10 k-points, 8 steps) to 3.6 min (115 atoms, 5 k-points, 12 steps) on 16 vCPUs (Intel Xeon), summing to 7.2 min.", "r²SCAN single point with band energies, 2 runs (12 k-points, bands at 21 k-points, cell with vacuum): 88 s (69 atoms) and 5.0 min (115 atoms) on 16 vCPUs (Intel Xeon).", "r²SCAN single point with band energies, 2 runs (23 atoms, bands at 1 k-point): 18 s (32 k-points) and 28 s (54 k-points) on 4 vCPUs (Intel Xeon).", "HSE06 single point with band energies (23 atoms, 54 k-points, bands at 2 k-points): 71 s on 16 vCPUs (Intel Xeon).", "HSE06 single point (46 atoms, 4 k-points, cell with vacuum): 91 s on 16 vCPUs (Intel Xeon).", "Together these used 43 vCPU-hours.", "These runs were for 11 cuts of its faces together."]}}